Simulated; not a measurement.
{"material": "amorphous Hf₈₃Ta₁₂Si₅ oxide", "family": "amorphous high-κ oxides", "design": {"base": "Hf", "second": "Ta", "second_percent": 12, "third": "Si", "third_percent": 5, "fourth": null, "fourth_percent": 0, "nitrogen": 0}, "nominal_atomic_percent": {"Hf": 27.12, "O": 67.32, "Si": 1.63, "Ta": 3.92}, "method": "One cell of this glass, which learned potentials quenched from the melt and DFT then relaxed. One cell's values scatter about the glass's. Springs kept the hot anions from pairing. So fast a quench leaves more disorder than a real glass has, and the composition may really crystallise or unmix. VASP then calculated the cells in r²SCAN+rVV10 at one k-point, without spin. A cell counts as relaxed if no force is over 0.15 eV/Å. A learned potential proposes how the ions follow a strain or a field, and directions in which it slides are pinned. That can leave one cell's modulus a fifth too high. The moduli are Voigt's averages, an upper bound. Neighbours are counted within 1.32 times the cation's usual distance to its three nearest anions, and their means are over the cations. The mean bond length averages each kind of bond's median. The formation energy is from the elements' crystals and molecules, whose runs had their own cutoff and k-meshes, with no correction. The electrons' responses are plain r²SCAN's. The spectrum is of independent electrons on a finer mesh, with the empty bands raised by HSE06's shift. Tauc's line is fitted where α is 30,000 to 200,000 per cm, and no gap is given where it ends well below the cells' lowest transitions. The index is at 633 nm, from ε∞ in a finite field, with that spectrum's dispersion.", "check_against_measurements": {"summary": "Against measurements on dense films and bulk glasses of oxides and oxynitrides, this method's mean error, and its root-mean-square error in a change, were: density 1% low and 5% (45 cases); Young's modulus 18% low and 21% (29 cases); index 1% high and 3% (34 cases); dielectric constant κ 3% low and 37% (76 cases); Tauc gap 13% low and 23% (31 cases, and 1 with no value). Over amorphous materials of all sorts, they were 1% high and 2% for 50 bond lengths, and 1% high and 13% for 53 coordination numbers. No formation energy or thermal conductivity was compared.", "properties": {"density": {"bar": "met", "least_change_taken_as_resolved": "12%"}, "Young's modulus": {"bar": "missed, with an error in a change of 21% (23% among films), against a bar of 11% and 64% for predicting no change", "least_change_taken_as_resolved": "26%"}, "refractive index": {"bar": "missed, with an error in a change of 4.1% among films, against a bar of 3.5% and 19% for predicting no change", "least_change_taken_as_resolved": "7%"}, "dielectric constant κ": {"bar": "missed, with an error in a change of 37% (45% among films), against a bar of 15% and 90% for predicting no change", "least_change_taken_as_resolved": "57%"}, "Tauc gap": {"bar": "missed, with an error in a change of 23%, against a bar of 9% and 39% for predicting no change", "least_change_taken_as_resolved": "26%"}, "mean bond length": {"bar": "missed, with an error in a change of 2.7% among films, against a bar of 2% and 22% for predicting no change", "least_change_taken_as_resolved": "4%"}, "mean coordination number": {"bar": "missed, with an error in a change of 13% (15% among films), against a bar of 10% and 69% for predicting no change", "least_change_taken_as_resolved": "17%"}}}, "atoms_in_the_cell": {"Hf": 27, "O": 68, "Si": 2, "Ta": 4}, "density_g_per_cm3": 9.241, "youngs_modulus_gpa": 154.259, "mean_coordination": 6.485, "mean_bond_length_angstrom": 2.091, "formation_energy_ev_per_atom": -3.606, "bulk_modulus_gpa": 131.133, "shear_modulus_gpa": 59.151, "failures": [], "structure_from_the_learned_potential": {"cubic_cell_side_angstrom": 10.655, "positions_angstrom": {"Hf": [[0.226, 3.993, 2.766], [7.167, 10.338, 4.957], [7.344, 9.744, 0.565], [7.159, 3.483, 6.8], [6.245, 6.607, 5.317], [2.366, 10.604, 0.897], [6.282, 6.749, 1.263], [1.729, 7.152, 6.891], [2.098, 2.322, 8.298], [10.01, 1.925, 0.444], [0.232, 10.112, 8.809], [5.099, 1.144, 9.865], [9.691, 9.78, 2.798], [9.171, 7.059, 10.451], [4.955, 1.724, 2.273], [8.164, 2.629, 3.887], [8.929, 7.839, 7.111], [4.408, 8.902, 3.023], [3.3, 8.243, 9.777], [4.0, 1.756, 5.291], [1.526, 7.47, 2.354], [4.435, 4.683, 10.441], [7.391, 3.814, 0.857], [1.365, 5.114, 10.219], [4.058, 4.742, 6.603], [3.673, 5.043, 3.072], [1.612, 10.043, 5.852]], "O": [[9.073, 3.057, 2.083], [5.224, 3.019, 6.217], [5.928, 8.721, 1.799], [0.247, 8.851, 7.077], [1.522, 9.307, 10.048], [3.84, 1.435, 8.434], [3.034, 8.495, 1.274], [2.869, 5.314, 0.993], [5.575, 2.971, 0.165], [4.818, 5.222, 4.733], [2.868, 8.864, 7.613], [3.656, 10.397, 5.808], [3.792, 2.963, 3.526], [8.161, 5.808, 1.342], [1.179, 0.658, 7.439], [3.552, 7.107, 3.201], [5.051, 8.344, 8.626], [6.564, 5.245, 10.12], [6.74, 6.697, 3.315], [0.767, 3.981, 8.346], [10.437, 7.782, 3.447], [0.93, 9.493, 2.071], [6.152, 0.557, 1.112], [7.126, 7.814, 10.318], [9.56, 5.241, 3.475], [3.588, 1.634, 0.759], [5.606, 0.913, 4.165], [6.655, 2.885, 2.559], [6.716, 7.865, 7.009], [2.825, 3.009, 6.573], [7.493, 4.112, 4.959], [2.02, 1.268, 4.761], [1.923, 8.236, 5.129], [10.456, 6.273, 7.175], [4.396, 7.11, 6.336], [0.998, 1.157, 10.104], [6.664, 2.105, 8.36], [0.512, 3.693, 0.793], [10.389, 2.685, 4.349], [9.272, 0.735, 8.831], [0.717, 1.517, 2.34], [9.493, 8.625, 9.226], [6.334, 5.374, 7.016], [8.441, 9.811, 6.628], [3.975, 10.111, 10.273], [8.154, 6.583, 8.52], [8.93, 4.02, 7.486], [4.542, 5.404, 8.51], [0.047, 10.584, 4.494], [6.758, 10.409, 9.393], [1.635, 5.322, 3.211], [7.807, 1.598, 6.004], [8.213, 8.896, 3.959], [3.597, 0.006, 2.675], [9.105, 0.124, 1.0], [8.534, 2.875, 10.274], [8.707, 8.277, 1.577], [10.014, 5.42, 9.609], [8.333, 0.641, 3.55], [4.74, 6.85, 10.499], [5.274, 5.042, 1.764], [5.581, 8.764, 4.792], [2.846, 3.744, 9.626], [2.309, 5.487, 6.153], [6.004, 10.45, 6.828], [0.447, 6.722, 0.826], [8.391, 6.817, 5.338], [2.07, 6.693, 8.993]], "Si": [[10.111, 4.893, 8.036], [0.637, 1.371, 3.966]], "Ta": [[8.725, 6.909, 3.39], [4.707, 8.961, 6.768], [7.659, 0.565, 7.86], [6.168, 6.676, 8.685]]}}, "structure_relaxed_by_dft": {"cubic_cell_side_angstrom": 10.631, "positions_angstrom": {"Hf": [[0.246, 3.955, 2.748], [7.167, 10.31, 4.942], [7.317, 9.722, 0.564], [7.129, 3.482, 6.783], [6.233, 6.577, 5.311], [2.352, 10.597, 0.889], [6.256, 6.741, 1.281], [1.729, 7.135, 6.868], [2.086, 2.304, 8.274], [9.969, 1.926, 0.411], [0.229, 10.086, 8.786], [5.094, 1.151, 9.83], [9.665, 9.752, 2.785], [9.161, 7.038, 10.439], [4.942, 1.73, 2.261], [8.149, 2.631, 3.887], [8.907, 7.818, 7.116], [4.385, 8.908, 3.041], [3.29, 8.231, 9.77], [3.986, 1.751, 5.286], [1.535, 7.444, 2.367], [4.421, 4.669, 10.421], [7.378, 3.817, 0.868], [1.364, 5.099, 10.184], [4.036, 4.738, 6.603], [3.671, 5.03, 3.075], [1.608, 10.015, 5.827]], "O": [[9.055, 3.046, 2.063], [5.202, 3.02, 6.216], [5.904, 8.716, 1.817], [0.256, 8.822, 7.05], [1.514, 9.282, 10.03], [3.83, 1.403, 8.386], [3.03, 8.487, 1.285], [2.863, 5.3, 0.988], [5.571, 2.969, 0.156], [4.799, 5.21, 4.735], [2.857, 8.861, 7.58], [3.657, 10.351, 5.75], [3.785, 2.958, 3.532], [8.149, 5.799, 1.339], [1.168, 0.65, 7.411], [3.588, 7.085, 3.178], [5.032, 8.329, 8.612], [6.542, 5.25, 10.119], [6.731, 6.678, 3.317], [0.764, 3.962, 8.327], [10.414, 7.753, 3.419], [0.939, 9.483, 2.083], [6.135, 0.565, 1.097], [7.098, 7.797, 10.298], [9.544, 5.191, 3.476], [3.583, 1.655, 0.735], [5.602, 0.894, 4.149], [6.641, 2.878, 2.557], [6.702, 7.847, 7.005], [2.805, 2.998, 6.551], [7.442, 4.124, 4.939], [2.017, 1.26, 4.754], [1.927, 8.211, 5.074], [10.431, 6.263, 7.158], [4.377, 7.082, 6.334], [1.005, 1.147, 10.076], [6.638, 2.108, 8.342], [0.507, 3.678, 0.768], [10.351, 2.674, 4.356], [9.259, 0.747, 8.846], [0.724, 1.546, 2.342], [9.469, 8.601, 9.196], [6.319, 5.367, 7.02], [8.435, 9.799, 6.63], [3.964, 10.1, 10.25], [8.142, 6.553, 8.515], [8.912, 3.997, 7.45], [4.528, 5.403, 8.501], [0.039, 10.551, 4.481], [6.75, 10.379, 9.366], [1.63, 5.32, 3.187], [7.794, 1.601, 5.985], [8.211, 8.866, 3.975], [3.587, 0.037, 2.653], [9.083, 0.126, 0.997], [8.504, 2.899, 10.226], [8.667, 8.261, 1.574], [9.999, 5.411, 9.582], [8.324, 0.64, 3.534], [4.721, 6.838, 10.493], [5.268, 5.019, 1.767], [5.586, 8.73, 4.793], [2.846, 3.728, 9.588], [2.283, 5.457, 6.131], [5.995, 10.434, 6.816], [0.452, 6.72, 0.816], [8.379, 6.783, 5.342], [2.074, 6.681, 8.956]], "Si": [[10.084, 4.878, 8.01], [0.629, 1.366, 3.969]], "Ta": [[8.715, 6.866, 3.407], [4.707, 8.942, 6.747], [7.65, 0.57, 7.843], [6.152, 6.668, 8.691]]}}, "run_times": ["melt and quench on the learned potential PET-MAD-S 1.6 (with VASP's single points, to correct its pressure), 6 runs (98 to 101 atoms): 3,512 to 8,797 s each on 4 vCPUs (AMD EPYC, Intel Xeon).", "r²SCAN+rVV10 relaxation in VASP, 6 runs (98 to 101 atoms): 225 to 745 s each on 16 vCPUs (AMD EPYC, Intel Xeon).", "r²SCAN response to a field in VASP, 4 runs (98 to 101 atoms): 1,013 to 1,653 s each on 16 vCPUs (AMD EPYC, Intel Xeon).", "r²SCAN+rVV10 force constants in VASP, 4 runs (98 to 101 atoms): 593 to 1,006 s each on 16 vCPUs (AMD EPYC, Intel Xeon).", "r²SCAN+rVV10 elastic constants in VASP, 6 runs (98 to 101 atoms): 734 to 1,589 s each on 16 vCPUs (AMD EPYC, Intel Xeon).", "HSE06 levels in VASP, 4 runs (98 to 101 atoms): 159 to 327 s each on 16 vCPUs (AMD EPYC, Intel Xeon).", "r²SCAN optical spectrum in VASP, 4 runs (98 to 101 atoms): 539 to 840 s each on 16 vCPUs (AMD EPYC)."]}